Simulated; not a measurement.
{"formula": "Zr5AlPb2", "space_group": "I4/mcm", "property": "orbital make-up of the electronic states", "method": {"name": "r²SCAN, with Löwdin's projections of the states", "program": "our DFT code", "known_error": "In our tests on 61 crystals, our DFT code and VASP agreed within 0.05 eV on a centre and 1 point on a share nine times in ten, but another choice of orbitals often changes a share by 10 to 60% of itself, and typically moves a centre by 0.1 eV, or by 0.3 for an early metal's d and 0.7 for a metal's p."}, "notes": ["Our DFT code projects the states on free atoms' orbitals, made orthogonal by Löwdin's method, and our own script averages over energy, so counts and shares are approximate.", "A shell's centre is the mean energy of the middle 80% of its filled states, over all its element's atoms, and its marks are the means around their 10% and 90% points. Its count includes its share of the bonds, so a formally empty shell has one too.", "Energies are from the Fermi level, and states are counted down to −17 eV. A shell may have gaps between its marks, so its centre is a mean and needn't be a level. Weight in a distant band can pull a mark far out, and the centre too.", "Densities of states are of both spins, and are converged to about 5%, except beside narrow peaks and in dips. Those at the Fermi level are averaged over about 0.1 eV, so beside a steep edge they take in its tail.", "The rest of the states lies in shells that aren't named, such as most elements' outer s, or in no orbital, as between the atoms. Most metals' empty p shells aren't projected on, so their neighbours' counts and shares take in part of that weight.", "These states are calculated without spin–orbit coupling, which would split Pb 6p."], "caution": "The crystal's structure or ground state is in some doubt; see the notes after the results.", "values": {"filled_shells": {"Zr 4d": {"electrons_per_atom": 3.1, "centre_eV": -1.38, "lower_mark_eV": -4.2, "upper_mark_eV": -0.2}, "Al 3p": {"electrons_per_atom": 2.4, "centre_eV": -2.14, "lower_mark_eV": -5.0, "upper_mark_eV": -0.8}, "Pb 6s": {"electrons_per_atom": 1.4, "centre_eV": -9.2, "lower_mark_eV": -9.8, "upper_mark_eV": -7.4}, "Pb 6p": {"electrons_per_atom": 3.0, "centre_eV": -2.52, "lower_mark_eV": -4.1, "upper_mark_eV": -1.1}}, "states_at_the_fermi_level_per_eV_per_atom": 0.85, "mean_states_per_eV_per_atom_in_ranges_from_the_fermi_level": {"−1.5 to 0 eV": 0.98, "−0.3 to 0 eV": 1.04, "0 to 0.3 eV": 0.65, "0 to 1.5 eV": 0.62}, "shares_at_the_fermi_level_percent": {"Zr 4d": 87, "Pb 6p": 4, "Al 3p": 2, "the rest": 7}, "states_at_the_fermi_level_per_eV_per_atom_of_its_element": {"Zr 4d": 1.17, "Al 3p": 0.16, "Pb 6s": 0.012, "Pb 6p": 0.13}}, "structure": {"cell": {"a": 11.329, "c": 5.573}, "sites": [["Zr", "4b", 0, 0.5, 0.25], ["Zr", "16k", 0.0756, 0.2122, 0], ["Al", "4a", 0, 0, 0.25], ["Pb", "8h", 0.1645, 0.6645, 0]], "relaxed_in": "r²SCAN", "starting_structure": "a calculated one from the Materials Cloud three-dimensional crystals database, as copied in the data set Massive Atomic Diversity"}, "ground_state": {"method": "r²SCAN", "program": "our DFT code", "energy_above_hull_meV_per_atom": 0, "magnetic_order": "ferromagnetic", "kind_of_order_is_decided_in_this_method": false}, "notes_on_the_results": {"notes": ["Within 1.5 eV of the Fermi level the density of states, per eV and atom and averaged over about 0.1 eV, is highest (1.20) at the lower end of that range. Within 1.5 eV of the Fermi level it is lowest (0.44) at +1.30 eV.", "The remaining notes are on the crystal's structure and ground state.", "The magnetic order is undecided, since the lowest states are too close to rank with confidence. DFT often gives a metal weak moments that the real one lacks, so this one's may not be real."]}, "run_times": {"this_property": ["Our DFT code, r²SCAN single point with density of states (16 atoms, 7×7×7 k-mesh, 13×13×13 k-mesh for the density of states, spin-polarised): 2.4 min on 16 vCPUs (AMD EPYC)."]}}